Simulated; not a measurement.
{"formula": "Zn3O(SO4)2", "space_group": "P2_1/m", "property": "point defect", "of": {"defect": "Fe on Zn's site", "site": ["Zn", "2a", 0, 0, 0]}, "method": {"name": "r²SCAN supercell at one k-point, searched from several starting structures in PBEsol, corrected for its size, and set against HSE06's band edges", "program": "VASP 6.6.1, with our DFT code for the band edges and the permittivity, and pydefect 0.10.1 for the correction", "known_error": "Twenty-nine levels of Ti to Cu, nearly all in tetrahedral semiconductors, were 0.2 eV from measured ones on average, but both in gaps of over 3.5 eV were 0.8 too high; formation energies were 0.5 eV off for Schottky and Frenkel pairs, nearly all in halides, and a like calculation of neutral oxygen vacancies was 0.8 eV off."}, "notes": ["An electron that might trap itself beside it wasn't sought. Only the nearest neighbours are listed, so longer bonds may be left out.", "The remaining notes are on the crystal's structure and ground state.", "The gap in r²SCAN is typically 20 to 30% too narrow, by our tests."], "caution": "Some of these results are doubtful; see the notes after them.", "structure": {"cell": {"a": 7.397, "b": 6.651, "c": 7.934, "beta": 117.83}, "sites": [["Zn", "2a", 0, 0, 0], ["Zn", "2e", 0.1662, 0.25, 0.7778], ["Zn", "2e", 0.3743, 0.25, 0.2572], ["S", "2e", 0.5556, 0.25, 0.7143], ["S", "2e", 0.8489, 0.25, 0.3], ["O", "2e", 0.1301, 0.25, 0.008], ["O", "2e", 0.3983, 0.25, 0.5135], ["O", "2e", 0.4529, 0.25, 0.8351], ["O", "2e", 0.6333, 0.25, 0.2556], ["O", "2e", 0.9775, 0.25, 0.506], ["O", "4f", 0.1085, 0.5698, 0.7869], ["O", "4f", 0.3108, 0.5703, 0.2422]], "relaxed_in": "r²SCAN", "starting_structure": "a measured one from the Crystallography Open Database"}, "values": {"stable_charges": null, "transition_levels": null, "formation_energy_with_fermi_level_at_valence_band_top_eV": null, "formation_energy_with_fermi_level_in_mid_gap_eV": null}, "ground_state": {"method": "r²SCAN", "program": "our DFT code", "energy_above_hull_meV_per_atom": 6, "magnetic_order": "none"}, "notes_on_the_results": {"notes": ["Charges from +2 to −2 were calculated, in a supercell of 84 atoms whose images lie 9.9 Å apart. There, at one mean-value k-point, away from Γ, VASP relaxed 32 defect structures with PBEsol, and then, with r²SCAN, the best at each charge that the defect held. A relaxation stops, often at its first step in the second functional, once it is predicted to gain under 4 meV more in the first or 8 meV in the second, and that gain is counted. One that runs out of steps may have up to 50 meV left. The size correction (after Kumagai and Oba) uses a static permittivity of 7.2 to 14.0 by axis. Of three sites it is on the one that is lowest at a charge of 0, by 0.87 and 0.87 eV in PBEsol. Its other charges were started only there, and on another site its levels may differ.", "The band edges are HSE06's, by our DFT code, 5.6 eV apart. Aligned by the mean electrostatic potential, HSE06's valence-band top lies 0.96 eV below r²SCAN's, and its conduction-band bottom 0.51 eV above r²SCAN's, whose gap is 4.15 eV with the supercell's settings. Unless it is said below, a deep level stays put while those edges move, so its depth changes by that edge's shift.", "The defect's levels aren't settled, since at a charge of −1 and −2 a run didn't finish or didn't settle.", "The study goes on without counting those runs of the defect, so none of the numbers below is settled. As the Fermi level rises through the gap, the defect's charge goes from +2 to +1, then 0, then −1. (+2/+1) lies 0.55 eV above the valence-band top and 5.07 eV below the conduction-band bottom. (+1/0) lies 2.68 eV above the valence-band top and 2.93 eV below the conduction-band bottom. (0/−1) lies 5.58 eV above the valence-band top and 0.04 eV below the conduction-band bottom.", "At a charge of 0, with four unpaired electrons and 94% of the atoms' spin on one Fe, it has 6 O at 1.95 to 2.25 Å, where Zn had 6 O at 1.91 to 2.25 Å. At a charge of −1, with three unpaired electrons and 91% of the atoms' spin on one Fe, it has 6 O at 1.97 to 2.38 Å, where Zn had 6 O at 1.91 to 2.25 Å. At a charge of +1, with five unpaired electrons and 86% of the atoms' spin on one Fe, it has 6 O at 1.92 to 2.12 Å, where Zn had 6 O at 1.91 to 2.25 Å. At a charge of +2, with four unpaired electrons and 88% of the atoms' spin on one Fe, it has 6 O at 1.83 to 2.08 Å, where Zn had 6 O at 1.91 to 2.25 Å.", "Formation energy, not settled: 0.70 eV with the Fermi level in mid-gap (−2.53 eV at the valence-band top and 0.67 eV at the conduction-band bottom), under the conditions of growth that favour the defect most, with chemical potentials, counted from the elements at 0 K, of −1.43 eV for Fe and −1.41 eV for Zn, in equilibrium with solid ZnO from the Materials Project, solid ZnSO₄ (structure by analogy), solid Fe₂O₃ from the Materials Project and solid ZnS from the Materials Project. Where the energy is below zero, the defect would form until it had moved the Fermi level. These energies put the crystal 6 meV per atom above its competing phases of other formulas, which is within the functional's error, so it is taken as level with them, which narrows the chemical potentials' range or fixes them.", "At a charge of +1 the defect can capture an electron from the conduction-band bottom, which frees 2.93 eV. Its luminescence isn't settled, since its levels aren't, so these numbers are only for information. The atoms then move, by 3.1 amu^½ Å in mass-weighted distance, and give 1.04 eV to phonons, so the emission peaks at 1.89 eV. Of that relaxation, 0.46 eV is the correction for the cell's size, mostly for the ions' polarisation beyond it. The motion and its forces are only those within the cell. By the forces that set off that motion, the phonons' mean energy is 84 meV, and so the Huang–Rhys factor is 12. That makes the band 0.70 eV wide at half its height in the cold, and 0.72 eV at 300 K. The two states' parabolas cross 0.86 eV up, which is the classical barrier to capture without light. Any error in HSE06's gap passes into these energies.", "At a charge of −1 and −2 at least one starting structure didn't settle, or rearranged the whole cell, and is left out. Where Fe has a partly filled d or f shell, its levels are less sure, since r²SCAN misplaces such a shell. (0/−1) lies inside r²SCAN's own conduction band, and is in the gap only if it really stays put while that edge moves to HSE06's."]}, "run_times": {"this_property": ["Our DFT code, r²SCAN single point (28 atoms, 36 k-points): 11 s on 4 vCPUs (AMD EPYC).", "Our DFT code, HSE06 single point (28 atoms, 20 k-points): 59 s on 16 vCPUs (AMD EPYC).", "Our DFT code, r²SCAN single point with band energies (28 atoms, 64 k-points, bands at 4 k-points): 9 s on 16 vCPUs (AMD EPYC).", "Our DFT code, r²SCAN DFPT Γ-point phonons, permittivity and Born charges with their ground state (28 atoms, 36 k-points, further k-points of its own for the field's response): 91 s on 16 vCPUs (AMD EPYC).", "pydefect, finite-size charge corrections, 23 runs: 2 to 3 s each on 4 vCPUs, summing to 60 s.", "Its runs, timed or not, include those on the perfect crystal, and any on an element, but not those behind its hull of competing phases."]}}